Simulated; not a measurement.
{"formula": "LaRh", "space_group": "Cmcm", "property": "relaxed structure and ground state", "method": {"name": "vdW-DF-cx", "program": "VASP 6.6.1", "in_general": "The crystal is relaxed with density functional theory in VASP, a plane-wave PAW code, using vdW-DF-cx, a nonlocal van der Waals functional, with spin. DFT starts from a learned potential's guess (PET-MAD or PET-OMat) where that lies near the starting structure, and from the starting structure too where the guess goes far. A few collinear magnetic orders are tried wherever a moment survives, and the relaxation keeps the starting symmetry unless such an order lowers it. All this is at 0 K, for perfectly ordered crystals, without zero-point energy, spin–orbit coupling or a Hubbard U. VASP gives the energies, forces and stresses, and our own optimiser moves the atoms and the cell, with the stress corrected for the finite cutoff."}, "values": {"volume_Å3_per_atom": 22.73, "density_g_per_cm3": 8.83, "formation_energy_eV_per_atom": -0.692, "band_gap_eV": 0.0, "magnetic_order": "none"}, "structure": {"cell": {"a": 3.93, "b": 11.141, "c": 4.154}, "sites": [["La", "4c", 0, 0.1391, 0.25], ["Rh", "4c", 0, 0.4106, 0.25]], "relaxed_in": "vdW-DF-cx", "starting_structure": "a calculated one from the Materials Project", "before_relaxation": {"space_group": "Cmcm", "cell": {"a": 3.965, "b": 11.485, "c": 4.148}, "sites": [["La", "4c", 0, 0.1386, 0.25], ["Rh", "4c", 0, 0.4116, 0.25]]}}, "notes_on_the_results": {"notes": ["Relaxed LaRh: space group Cmcm, 4 atoms in the primitive cell, 22.73 Å³ per atom, 8.83 g/cm³", "Neighbours: La has 7 Rh (4 at 2.91, 1 at 3.02 and 2 at 3.22 Å) and 8 La (2 at 3.73, 4 at 3.78 and 2 at 3.93 Å). Rh has 2 Rh at 2.88 Å and 7 La (4 at 2.91, 1 at 3.02 and 2 at 3.22 Å).", "Formation energy: −0.692 eV per atom, from double hcp La (space group P6_3/mmc) and fcc Rh (space group Fm-3m).", "Magnetism: no moments. No lower state came from starting with parallel spins.", "Band gap (vdW-DF-cx): none, so it is a metal. The density of states at the Fermi level, averaged over about 0.1 eV, is 0.42 per eV per atom."]}, "run_times": {"this_calculation": ["VASP, vdW-DF-cx single point, 3 runs (4 atoms, light settings): from 39 s (75 k-points, spin-polarised) to 55 s (270 k-points, spin-polarised) on 16 vCPUs, summing to 2.3 min.", "The learned potential PET-OMat, finite-difference Hessian to precondition DFT's relaxation, 2 runs (4 atoms): 8 to 12 s each on 4 vCPUs (Intel Xeon).", "VASP, vdW-DF-cx relaxation, 2 runs (4 atoms, 4 steps): 2.5 min (200 k-points) and 7.2 min (1,200 k-points) on 16 vCPUs (AMD EPYC).", "VASP, vdW-DF-cx single point with band energies (4 atoms, 480 k-points, bands at 238 k-points): 2.0 min on 16 vCPUs (Intel Xeon).", "Together these used 3.7 vCPU-hours."]}}